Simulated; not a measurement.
{"property": "adsorption energy", "adsorbate": "Ru(chd)(CO)3", "adsorbate_name": "tricarbonyl(1,3-cyclohexadiene)ruthenium", "adsorbate_formula": "C9H8O3Ru", "surface": "bare TiN(100)", "series": ["Adsorption of compounds of Ru on bare TiN(100), changing the ligands", "Adsorption of Ru(chd)(CO)3 on the metals, nitrides and oxides that meet in selective deposition, changing the surface"], "definition": "The energy of the slab with one adsorbate, less those of the relaxed clean slab and the free adsorbate, so that a negative one means binding. It has no zero-point, thermal or spin–orbit term.", "method": "Plane-wave PAW DFT, with a dipole correction and Gaussian smearing of 0.2 eV, extrapolated to none. r²SCAN+rVV10 relaxed the slabs at a cutoff of 570 eV with a shifted 2×2 mesh, and their energies are single points with a Γ-centred 3×3 mesh. rev-vdW-DF2 and vdW-DF2 each relaxed the lowest structure and its references again, with no search of its own (so a looser form may be lower in it) and with the slab scaled to its own lattice, at 510 eV (570 for vdW-DF2). The free adsorbate is in a box, at Γ with 0.01 eV of smearing, relaxed from a conformer that the learned potential OrbMol chose. The DFT code's cutoffs are the middle of a smooth edge, and its single points have its search for lower electronic states. The slab's runs have no spin, and that with the adsorbate was tested for a magnetic state.", "slab": "The slab was cut from the bulk crystal, with 4 atomic layers. The lowest 2 are held at the bulk's places. Its cell has 52 Ti and 52 N, and one adsorbate on one side, which is 0.86 per nm².", "search": "The learned potential PET-MAD with D3 and another learned potential proposed poses from 240 starts and 48 further moves. DFT took a few steps in 14 trials, and went on to relax 4. The search was for the whole molecule, and didn't look for its reactions, whose products may lie much lower. A further search with PET-MAD, from 80 more starts, let the molecule's ligands slip on its metal, and DFT's trials include its best whole poses. Starts were put in contact, so a barrier may lie between the gas and a structure here.", "known_errors": "Against 5 measured energies of small molecules on RuO₂, IrO₂ and TiN, r²SCAN+rVV10 failed our check. It missed them by 0.47 eV on average (41% of their mean), mostly binding too strongly. The other methods' errors in the energies were 31% in rev-vdW-DF2, 17% in vdW-DF2 and 36% in RPBE. None of those adsorbates had Ru. Against the RPA on its own structures, on Cu, Ru, Mo and TiN, r²SCAN+rVV10 bound molecules more strongly by 0.42 eV on average (44%, in 38 cases), and atoms and radicals by 0.45 eV (12%, in 17). rev-vdW-DF2 did so by 21% and 13%. In 70 random cases, two searches that were at least as thorough as this one differed by over 0.05 eV in five (by up to 1.2 eV, or about 50%), and in a sixth only one of them found a minimum with the molecule whole. So a lower structure is missed in a few per cent or more. In 25 cases, 1.3 to 2 times the area moved the energy by 0.02 eV on average (1%), and 0.19 at most. On ten metallic faces two more held layers moved CO's and O's energies by 0.06 eV on average (2%), and by 0.13 at most. ", "adsorption_energy_eV": {"r²SCAN+rVV10": -1.61, "rev-vdW-DF2": -1.11, "vdW-DF2": -0.87}, "agreement": "The 3 functionals agree on the sign. They span 0.74 eV, or 46% of r²SCAN+rVV10's value.", "log10_of_the_desorption_rate_per_s": {"about": "Only an estimate, which takes the binding energy for the barrier. Its prefactor of 1e16 per second is assumed, and could be off by two or three powers of ten. Each 0.1 eV of error in the energy is about another, and r²SCAN+rVV10 mostly binds too strongly, so the true rate is probably higher, and may lie outside the range. A reaction may come first.", "150 °C": {"r²SCAN+rVV10": -3, "range_over_the_functionals": [-3, 6]}, "300 °C": {"r²SCAN+rVV10": 2, "range_over_the_functionals": [2, 8]}}, "in_r²SCAN+rVV10": {"geometry": {"about": "A bond here is a distance within 0.4 Å of the sum of two covalent radii, or 0.3 Å with H.", "binding": "1 of its C is bonded to 1 Ti of the surface; 3 of its O are each bonded to 1 Ti of the surface.", "bonds_to_the_surface": {"adsorbate C (which had bonds to 1 O and 1 Ru) to surface Ti (which had 5 N among its neighbours)": {"ang": [2.15], "bond_index_ICOBI": [0.64]}, "adsorbate O (which had bonds to 1 C) to surface Ti (which had 5 N among its neighbours)": {"ang": [2.13, 2.25, 2.45], "bond_index_ICOBI": [0.33, 0.21, 0.14]}}, "height_of_its_lowest_C_over_the_outermost_N_and_Ti_ang": 1.98, "its_most_changed_bonds_free_and_adsorbed_ang": {"Ru–C": [[1.907, 2.034], [1.914, 1.872], [1.914, 1.876], [2.223, 2.252]], "C–O": [[1.146, 1.231], [1.146, 1.181], [1.146, 1.169]]}, "angles_free_and_adsorbed_deg": {"at its bonded C": [[175.7], [129.9]]}, "largest_move_in_the_slab_but_for_H_ang": {"Ti": 0.33}, "shortest_distance_to_its_periodic_images_ang": 5.57}, "parts_of_the_energy_eV": {"straining_the_slab": 1.06, "straining_the_adsorbate": 1.3, "between_its_periodic_images_without_the_slab": 0.0, "joining_the_two_in_those_shapes": -3.97}, "rVV10's_term_within_the_whole_eV": -0.74, "bader_charges_e": {"net_on_the_adsorbate's_atoms": -1.12, "at_its_closest_bonds_before_and_after": {"adsorbate C (which had bonds to 1 O and 1 Ru)": [1.0, 0.51], "adsorbate O (which had bonds to 1 C)": [-1.19, -1.26], "surface Ti (which had 5 N among its neighbours)": [1.84, 1.85]}}, "dipole_of_the_free_adsorbate_debye": 3.11, "work_function_clean_and_covered_eV": [2.78, 3.06], "d_band_centre_of_the_clean_site_from_the_fermi_level_eV": {"Ti": 0.83}, "other_relaxed_structures": [{"binding": "1 of its C is bonded to 1 Ti of the surface; 2 of its O are each bonded to 1 Ti of the surface.", "closest_bonds": ["adsorbate C (which had bonds to 1 O and 1 Ru) to surface Ti (which had 5 N among its neighbours), 2.16 Å", "adsorbate O (which had bonds to 1 C) to surface Ti (which had 5 N among its neighbours), 2.14 Å"], "energy_from_the_same_zero_eV": -1.54}, {"binding": "2 of its O are each bonded to 1 Ti of the surface; 1 of its C is bonded to 1 N of the surface; its Ru is bonded to 1 Ti of the surface; 1 of its C is bonded to 1 Ti of the surface.", "closest_bonds": ["adsorbate O (which had bonds to 1 C) to surface Ti (which had 5 N among its neighbours), 2.05 Å", "adsorbate C (which had bonds to 1 O and 1 Ru) to surface N (which had bonds to 5 Ti), 1.39 Å"], "energy_from_the_same_zero_eV": -1.43}], "structure": {"about": "In Å, from the slab's nearest atom, with z along the outward normal.", "cell_ang": [[10.77, 0.0, 0.0], [0.0, 10.77, 0.0], [0.0, 0.0, 27.0]], "adsorbate": ["Ru -1.47 -2.77 3.37", "C -1.10 -0.09 4.95", "C -2.52 -0.03 4.36", "C -3.08 -1.42 4.16", "C -2.79 -2.46 5.10", "C -1.44 -2.53 5.53", "C -0.59 -1.52 4.97", "H -1.10 0.31 5.97", "H -0.42 0.53 4.36", "H -3.19 0.54 5.02", "H -2.51 0.49 3.40", "H -4.06 -1.47 3.69", "H -3.51 -3.23 5.36", "H -1.09 -3.35 6.16", "H 0.47 -1.63 5.17", "C -0.93 -1.41 1.95", "O -0.32 -0.35 2.07", "C -2.58 -4.02 2.52", "O -3.31 -4.90 2.20", "C 0.03 -3.78 2.89", "O 0.93 -4.35 2.39"], "nearest_atoms_of_the_slab": ["Ti 0.00 0.00 0.00", "Ti -1.64 -2.46 0.22", "Ti -3.33 -5.00 -0.05", "Ti 0.85 -4.20 -0.06", "N 0.47 -2.13 -0.03", "N -2.14 -0.39 -0.05", "N -1.23 -4.61 0.01", "N -3.76 -2.91 0.02", "N 1.24 -6.26 0.02", "N -5.40 -5.42 0.02", "N -2.91 -7.08 0.03", "N 2.91 -3.76 0.03", "N -0.42 2.05 0.03", "N 2.07 0.38 0.04", "Ti -2.50 1.63 -0.12", "Ti -5.81 -3.34 -0.11", "Ti 3.32 -5.83 -0.11", "Ti 2.48 -1.69 -0.11", "Ti -0.84 -6.67 -0.11", "Ti -4.17 -0.85 -0.11", "Ti -4.97 -7.48 -0.11"]}}, "as_the_other_functionals_relaxed_it": {"rev-vdW-DF2": {"lattice_longer_by_percent": 0.1, "bond_from_its_C_to_Ti_ang": 2.19}, "vdW-DF2": {"lattice_longer_by_percent": 2.5, "bond_from_its_C_to_Ti_ang": 2.21}}, "orbital_levels_from_the_vacuum_eV": {"about": "An empty level within 1.2 eV of the vacuum is left out.", "r²SCAN+rVV10": {"free_adsorbate": {"highest_filled": -5.76, "lowest_empty": -1.55}}}, "runs_below": "They are those on the slab with its adsorbate, and any that ran out of memory. The references' had like inputs, and are left out with their warnings. The first steps were stopped after six on purpose, which the DFT code can call a failure.", "run_times": ["relaxations with a learned potential, and not DFT (125 atoms): 32 s on one shared H100.", "search for poses with the learned potential PET-MAD-S 1.6.0 and D3, 2 runs (125 atoms): 954 to 1,166 s each on 16 vCPUs (AMD EPYC, Intel Xeon).", "r²SCAN+rVV10 first steps from several poses in the DFT code, 4 runs (125 atoms): 659 to 1,491 s each on 8 vCPUs (AMD EPYC, Intel Xeon).", "r²SCAN+rVV10 relaxation, 4 runs (125 atoms): 941 to 1,153 s each on 8 vCPUs (AMD EPYC).", "r²SCAN+rVV10 single point, 4 runs (125 atoms): 327 to 1,574 s each on 16 vCPUs (AMD EPYC, Intel Xeon).", "run in the DFT code that needed more memory: 362 s on 8 vCPUs (AMD EPYC).", "rev-vdW-DF2 relaxation (125 atoms): 831 s on 8 vCPUs (AMD EPYC).", "rev-vdW-DF2 single point (125 atoms): 84 s on 16 vCPUs (AMD EPYC).", "vdW-DF2 relaxation (125 atoms): 983 s on 8 vCPUs (AMD EPYC).", "vdW-DF2 single point (125 atoms): 128 s on 16 vCPUs (AMD EPYC)."]}